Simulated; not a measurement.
{"formula": "SrAlIrO6", "space_group": "P312", "property": "electric field gradients and quadrupole couplings", "method": {"name": "r²SCAN", "program": "dft", "known_error": "These runs use the DFT code's usual PAW data, as the ground state did."}, "notes": ["The gradients are for atoms at rest. Vzz is the tensor's principal value of largest size. A coupling is the size of eQVzz/h, for the isotope's tabulated quadrupole moment Q (Stone, IAEA, INDC(NDS)-0833, 2021).", "Spin–orbit coupling is left out, which can move the gradients at and beside Ir. In our tests it moved some heavy elements' by next to nothing, and Bi's in Bi₂Se₃ by over half.", "The gradient at Ir depends on how its open d shell is filled, which spin–orbit coupling, left out here, can change. In our tests on four salts of Fe with nearly degenerate d orbitals, the splittings were mostly 1.6 to 3 times too large.", "The remaining notes are on the crystal's structure and ground state.", "Without a U, r²SCAN can turn an insulating oxide or halide with moments into a metal.", "The magnetic orders were compared without spin–orbit coupling, which is strong on Ir, and can change which is lowest.", "r²SCAN can give a metal moments that are too large, or that the real one lacks, and can choose the wrong order."], "caution": "Some of these results are doubtful; see the notes after them.", "values": {"sites": {"Sr": {"Vzz_1e21_V_per_m2": -5.47, "asymmetry": 0.14, "isotope": "87Sr", "quadrupole_coupling_size_MHz": 40.3, "highest_NQR_line_MHz": 6.71}, "Al": {"Vzz_1e21_V_per_m2": -0.54, "asymmetry": 0.52, "isotope": "27Al", "quadrupole_coupling_size_MHz": 1.92, "highest_NQR_line_MHz": 0.548}, "Ir": {"Vzz_1e21_V_per_m2": 10.1, "asymmetry": 0.8, "Vzz_axis": "at 20° to its shortest bond (to O)", "isotope": "191Ir", "quadrupole_coupling_size_MHz": 200, "highest_NQR_line_MHz": 110}, "O": {"Vzz_1e21_V_per_m2": 7.16, "asymmetry": 0.54, "isotope": "17O", "quadrupole_coupling_size_MHz": 4.43, "highest_NQR_line_MHz": 1.27}}}, "structure": {"cell": {"a": 5.034, "c": 5.405}, "sites": [["Sr", "1a", 0, 0, 0], ["Al", "1d", "1/3", "2/3", 0.5], ["Ir", "1f", "2/3", "1/3", 0.5], ["O", "6l", 0.0004, 0.3786, 0.6941]], "relaxed_in": "r²SCAN", "starting_structure": "a calculated one from the Alexandria database"}, "ground_state": {"method": "r²SCAN", "program": "dft", "energy_above_hull_meV_per_atom": 65, "magnetic_order": "antiferromagnetic"}, "notes_on_the_results": {"notes": ["By Löwdin's projections in the DFT code, Ir's d orbitals hold 6.45 electrons, and dxy + dx²−y² − (dxz + dyz)/2 − dz² is +0.13, with z along the axis of Vzz. These counts move charge from anions to cations, so they compare only between sites with like neighbours, and to about 0.03 electron. A positive imbalance makes Vzz more positive, but uneven p orbitals, which aren't counted, often outweigh it.", "The gradient at Ir is less sure than the known error says.", "At Sr, Al and O, a coarser mesh of k-points may change the gradient by up to a quarter, or by 0.04 × 10²¹ V/m² where it is small.", "The gradients are those of the magnetic state, whose order, uneven filling of the orbitals or slight distortion can give a site a gradient or an asymmetry that the structure's symmetry forbids. Where it makes a site's atoms differ, the largest is given. Vzz runs from −6.73 to +7.16 at O. An NQR line leaves out the hyperfine field of that order, which would split it.", "The remaining notes are on the crystal's structure and ground state.", "In its magnetic order, a distortion strains the crystal by up to 0.7% and shifts atoms by up to 0.02 Å, which is averaged out in the structure that is given.", "We don't give the band gap with spin–orbit coupling, which is in doubt."]}, "run_times": {"this_property": ["r²SCAN single point with electric field gradients (18 atoms, 864 k-points, spin-polarised): 2.4 min on 16 vCPUs (Intel Xeon).", "r²SCAN single point with electric field gradients on a coarser k-mesh as a check (18 atoms, 360 k-points, spin-polarised): 30 s on 16 vCPUs (Intel Xeon).", "r²SCAN single point (18 atoms, 360 k-points, spin-polarised): 58 s on 16 vCPUs (AMD EPYC).", "Together these used 61 vCPU-minutes."]}}